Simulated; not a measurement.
{"formula": "Sr5Nb4O15", "space_group": "P-3c1", "property": "shifts of the vibrations at Γ with pressure", "method": {"name": "harmonic modes at Γ, from force constants by perturbation theory in r²SCAN, in cells with 2% less and more volume, with the shape and atoms relaxed", "program": "The DFT code, with our own scripts for the modes and their slopes", "known_error": "In our tests on 14 insulators without moments, half of 62 measured slopes, all under 10 cm⁻¹ per GPa, were met within 0.4, and nine in ten within 1.1."}, "notes": ["A Grüneisen parameter is −d ln ν/d ln V, and a slope is that times the frequency over the bulk modulus, both at zero pressure and 0 K.", "Under 50 cm⁻¹ neither a Grüneisen parameter nor a slope counts as a value, since a small error in the forces can change them much.", "In our tests, two codes' Grüneisen parameters differed by up to 0.15 for lines above 170 cm⁻¹, and mostly by up to 0.4 for those from 90 to 150, and none under 90 was compared. For a line near 90 cm⁻¹ that pressure softens fast, they were −5.9 and −4.4.", "Polar modes are taken at their transverse frequencies.", "The remaining notes are on the crystal's structure and ground state.", "In a wide-gap oxide of Ti, V, Nb, Ta, Mo or W, the gap in r²SCAN is typically 0 to 15% below the measured edge of absorption, by our tests."], "structure": {"cell": {"a": 5.671, "c": 22.955}, "sites": [["Sr", "2a", 0, 0, 0.25], ["Sr", "4d", "1/3", "2/3", 0.0297], ["Sr", "4d", "1/3", "2/3", 0.3584], ["Nb", "4c", 0, 0, 0.0906], ["Nb", "4d", "1/3", "2/3", 0.1972], ["O", "6f", 0.4571, 0, 0.25], ["O", "12g", 0.1025, 0.3322, 0.4444], ["O", "12g", 0.12, 0.3321, 0.6539]], "relaxed_in": "r²SCAN", "starting_structure": "a measured one from the Crystallography Open Database"}, "values": {"highest_mode_slope_cm-1_per_GPa": 5.2, "highest_mode_gruneisen_parameter": 0.8, "least_gruneisen_parameter_of_modes_from_50_cm-1": 0.2, "modes": [{"frequency_cm-1": 41, "symmetry": "Eg", "allowed_in": "Raman", "gruneisen_parameter": null, "slope_cm-1_per_GPa": null, "kinetic_energy_and_motion": "Nb 34%, O 34%, Sr 32%"}, {"frequency_cm-1": 51, "symmetry": "Eu", "allowed_in": "infrared", "gruneisen_parameter": 1.6, "slope_cm-1_per_GPa": 0.6, "kinetic_energy_and_motion": "Sr 44%, O 33%, Nb 24%"}, {"frequency_cm-1": 64, "symmetry": "Eg", "allowed_in": "Raman", "gruneisen_parameter": 3.3, "slope_cm-1_per_GPa": 1.6, "kinetic_energy_and_motion": "O 81%"}, {"frequency_cm-1": 67, "symmetry": "Eu", "allowed_in": "infrared", "gruneisen_parameter": 5.4, "slope_cm-1_per_GPa": 2.8, "kinetic_energy_and_motion": "O 60%, Sr 28%"}, {"frequency_cm-1": 68, "symmetry": "A2g", "allowed_in": "neither Raman nor infrared", "gruneisen_parameter": 2.2, "slope_cm-1_per_GPa": 1.1, "kinetic_energy_and_motion": "Sr 46%, Nb 33%, O 21%"}, {"frequency_cm-1": 82, "symmetry": "Eu", "allowed_in": "infrared", "gruneisen_parameter": 0.4, "slope_cm-1_per_GPa": 0.3, "kinetic_energy_and_motion": "O 51%, Sr 41%"}, {"frequency_cm-1": 92, "symmetry": "A1u", "allowed_in": "neither Raman nor infrared", "gruneisen_parameter": 1.1, "slope_cm-1_per_GPa": 0.8, "kinetic_energy_and_motion": "Sr 75%, O 15%"}, {"frequency_cm-1": 97, "symmetry": "Eg", "allowed_in": "Raman", "gruneisen_parameter": 2.0, "slope_cm-1_per_GPa": 1.5, "kinetic_energy_and_motion": "Sr 52%, Nb 29%, O 19%"}, {"frequency_cm-1": 103, "symmetry": "A1g", "allowed_in": "Raman", "gruneisen_parameter": 2.5, "slope_cm-1_per_GPa": 1.9, "kinetic_energy_and_motion": "Sr 89%"}, {"frequency_cm-1": 107, "symmetry": "A2u", "allowed_in": "infrared", "gruneisen_parameter": 2.9, "slope_cm-1_per_GPa": 2.4, "kinetic_energy_and_motion": "Sr 88%"}, {"frequency_cm-1": 115, "symmetry": "A2g", "allowed_in": "neither Raman nor infrared", "gruneisen_parameter": 2.8, "slope_cm-1_per_GPa": 2.5, "kinetic_energy_and_motion": "Sr 94%"}, {"frequency_cm-1": 117, "symmetry": "Eg", "allowed_in": "Raman", "gruneisen_parameter": 1.9, "slope_cm-1_per_GPa": 1.7, "kinetic_energy_and_motion": "O 65%, Sr 24%"}, {"frequency_cm-1": 118, "symmetry": "Eu", "allowed_in": "infrared", "gruneisen_parameter": 1.8, "slope_cm-1_per_GPa": 1.6, "kinetic_energy_and_motion": "Sr 64%, O 25%"}, {"frequency_cm-1": 119, "symmetry": "A2g", "allowed_in": "neither Raman nor infrared", "gruneisen_parameter": 2.2, "slope_cm-1_per_GPa": 2.0, "kinetic_energy_and_motion": "Sr 75%, Nb 20%"}, {"frequency_cm-1": 121, "symmetry": "A2u", "allowed_in": "infrared", "gruneisen_parameter": 2.7, "slope_cm-1_per_GPa": 2.5, "kinetic_energy_and_motion": "Sr 63%, Nb 27%"}, {"frequency_cm-1": 127, "symmetry": "A1g", "allowed_in": "Raman", "gruneisen_parameter": 2.3, "slope_cm-1_per_GPa": 2.2, "kinetic_energy_and_motion": "Sr 93%"}, {"frequency_cm-1": 130, "symmetry": "A2g", "allowed_in": "neither Raman nor infrared", "gruneisen_parameter": 2.4, "slope_cm-1_per_GPa": 2.4, "kinetic_energy_and_motion": "Sr 71%, Nb 23%"}, {"frequency_cm-1": 131, "symmetry": "A1u", "allowed_in": "neither Raman nor infrared", "gruneisen_parameter": 2.2, "slope_cm-1_per_GPa": 2.2, "kinetic_energy_and_motion": "Sr 72%, Nb 23%"}, {"frequency_cm-1": 134, "symmetry": "Eu", "allowed_in": "infrared", "gruneisen_parameter": 3.5, "slope_cm-1_per_GPa": 3.6, "kinetic_energy_and_motion": "Sr 60%, O 38%"}, {"frequency_cm-1": 135, "symmetry": "Eg", "allowed_in": "Raman", "gruneisen_parameter": 2.6, "slope_cm-1_per_GPa": 2.7, "kinetic_energy_and_motion": "Sr 72%, O 22%"}, {"frequency_cm-1": 136, "symmetry": "A2u", "allowed_in": "infrared", "gruneisen_parameter": 2.7, "slope_cm-1_per_GPa": 2.8, "kinetic_energy_and_motion": "Sr 94%"}, {"frequency_cm-1": 145, "symmetry": "Eu", "allowed_in": "infrared", "gruneisen_parameter": 1.9, "slope_cm-1_per_GPa": 2.1, "kinetic_energy_and_motion": "Sr 85%"}, {"frequency_cm-1": 145, "symmetry": "Eg", "allowed_in": "Raman", "gruneisen_parameter": 0.9, "slope_cm-1_per_GPa": 1.0, "kinetic_energy_and_motion": "Sr 56%, O 38%"}, {"frequency_cm-1": 157, "symmetry": "Eg", "allowed_in": "Raman", "gruneisen_parameter": 1.8, "slope_cm-1_per_GPa": 2.2, "kinetic_energy_and_motion": "Sr 92%"}, {"frequency_cm-1": 160, "symmetry": "Eu", "allowed_in": "infrared", "gruneisen_parameter": 1.2, "slope_cm-1_per_GPa": 1.5, "kinetic_energy_and_motion": "O 60%, Sr 32%"}, {"frequency_cm-1": 163, "symmetry": "Eg", "allowed_in": "Raman", "gruneisen_parameter": 1.7, "slope_cm-1_per_GPa": 2.1, "kinetic_energy_and_motion": "Sr 56%, O 34%"}, {"frequency_cm-1": 166, "symmetry": "A1g", "allowed_in": "Raman", "gruneisen_parameter": 2.0, "slope_cm-1_per_GPa": 2.5, "kinetic_energy_and_motion": "O 44%, Nb 42%"}, {"frequency_cm-1": 176, "symmetry": "Eg", "allowed_in": "Raman", "gruneisen_parameter": 1.89, "slope_cm-1_per_GPa": 2.6, "kinetic_energy_and_motion": "Sr 48%, Nb 33%, O 19%"}, {"frequency_cm-1": 180, "symmetry": "Eu", "allowed_in": "infrared", "gruneisen_parameter": 2.08, "slope_cm-1_per_GPa": 2.9, "kinetic_energy_and_motion": "Sr 48%, Nb 33%, O 18%"}, {"frequency_cm-1": 182, "symmetry": "Eg", "allowed_in": "Raman", "gruneisen_parameter": 1.91, "slope_cm-1_per_GPa": 2.7, "kinetic_energy_and_motion": "Sr 42%, Nb 38%, O 20%"}, {"frequency_cm-1": 183, "symmetry": "A1u", "allowed_in": "neither Raman nor infrared", "gruneisen_parameter": 1.01, "slope_cm-1_per_GPa": 1.4, "kinetic_energy_and_motion": "Sr 37%, O 35%, Nb 28%"}, {"frequency_cm-1": 186, "symmetry": "Eu", "allowed_in": "infrared", "gruneisen_parameter": 2.13, "slope_cm-1_per_GPa": 3.1, "kinetic_energy_and_motion": "Sr 43%, Nb 33%, O 24%"}, {"frequency_cm-1": 197, "symmetry": "A1g", "allowed_in": "Raman", "gruneisen_parameter": 1.31, "slope_cm-1_per_GPa": 2.0, "kinetic_energy_and_motion": "O 73%, Nb 27%"}, {"frequency_cm-1": 200, "symmetry": "A2g", "allowed_in": "neither Raman nor infrared", "gruneisen_parameter": 1.41, "slope_cm-1_per_GPa": 2.2, "kinetic_energy_and_motion": "O 87%"}, {"frequency_cm-1": 205, "symmetry": "A1u", "allowed_in": "neither Raman nor infrared", "gruneisen_parameter": 1.2, "slope_cm-1_per_GPa": 1.9, "kinetic_energy_and_motion": "O 75%, Nb 17%"}, {"frequency_cm-1": 215, "symmetry": "A2u", "allowed_in": "infrared", "gruneisen_parameter": 0.96, "slope_cm-1_per_GPa": 1.6, "kinetic_energy_and_motion": "O 63%, Nb 34%"}, {"frequency_cm-1": 219, "symmetry": "Eu", "allowed_in": "infrared", "gruneisen_parameter": 2.22, "slope_cm-1_per_GPa": 3.7, "kinetic_energy_and_motion": "Nb 53%, O 37%"}, {"frequency_cm-1": 221, "symmetry": "Eg", "allowed_in": "Raman", "gruneisen_parameter": 2.19, "slope_cm-1_per_GPa": 3.7, "kinetic_energy_and_motion": "Nb 59%, O 32%"}, {"frequency_cm-1": 233, "symmetry": "A1g", "allowed_in": "Raman", "gruneisen_parameter": 1.1, "slope_cm-1_per_GPa": 2.0, "kinetic_energy_and_motion": "O 97%"}, {"frequency_cm-1": 236, "symmetry": "Eg", "allowed_in": "Raman", "gruneisen_parameter": 1.52, "slope_cm-1_per_GPa": 2.8, "kinetic_energy_and_motion": "O 91%"}, {"frequency_cm-1": 241, "symmetry": "Eu", "allowed_in": "infrared", "gruneisen_parameter": 1.6, "slope_cm-1_per_GPa": 3.0, "kinetic_energy_and_motion": "O 78%, Nb 21%"}, {"frequency_cm-1": 244, "symmetry": "A2u", "allowed_in": "infrared", "gruneisen_parameter": 1.27, "slope_cm-1_per_GPa": 2.4, "kinetic_energy_and_motion": "O 60%, Nb 38%"}, {"frequency_cm-1": 244, "symmetry": "A2g", "allowed_in": "neither Raman nor infrared", "gruneisen_parameter": 1.32, "slope_cm-1_per_GPa": 2.5, "kinetic_energy_and_motion": "Nb 69%, O 28%"}, {"frequency_cm-1": 250, "symmetry": "Eg", "allowed_in": "Raman", "gruneisen_parameter": 1.41, "slope_cm-1_per_GPa": 2.7, "kinetic_energy_and_motion": "O 88%"}, {"frequency_cm-1": 253, "symmetry": "A1u", "allowed_in": "neither Raman nor infrared", "gruneisen_parameter": 1.05, "slope_cm-1_per_GPa": 2.0, "kinetic_energy_and_motion": "O 97%"}, {"frequency_cm-1": 256, "symmetry": "Eu", "allowed_in": "infrared", "gruneisen_parameter": 1.52, "slope_cm-1_per_GPa": 3.0, "kinetic_energy_and_motion": "O 78%, Nb 21%"}, {"frequency_cm-1": 270, "symmetry": "Eg", "allowed_in": "Raman", "gruneisen_parameter": 1.0, "slope_cm-1_per_GPa": 2.1, "kinetic_energy_and_motion": "O 89%"}, {"frequency_cm-1": 271, "symmetry": "A2g", "allowed_in": "neither Raman nor infrared", "gruneisen_parameter": 0.99, "slope_cm-1_per_GPa": 2.1, "kinetic_energy_and_motion": "O 98%"}, {"frequency_cm-1": 275, "symmetry": "Eu", "allowed_in": "infrared", "gruneisen_parameter": 0.99, "slope_cm-1_per_GPa": 2.1, "kinetic_energy_and_motion": "O 92%"}, {"frequency_cm-1": 276, "symmetry": "A2u", "allowed_in": "infrared", "gruneisen_parameter": 0.68, "slope_cm-1_per_GPa": 1.4, "kinetic_energy_and_motion": "O 96%"}, {"frequency_cm-1": 290, "symmetry": "A1u", "allowed_in": "neither Raman nor infrared", "gruneisen_parameter": 0.77, "slope_cm-1_per_GPa": 1.7, "kinetic_energy_and_motion": "Nb 59%, O 41%"}, {"frequency_cm-1": 290, "symmetry": "A1g", "allowed_in": "Raman", "gruneisen_parameter": 0.73, "slope_cm-1_per_GPa": 1.6, "kinetic_energy_and_motion": "Nb 53%, O 47%"}, {"frequency_cm-1": 300, "symmetry": "A2u", "allowed_in": "infrared", "gruneisen_parameter": 0.33, "slope_cm-1_per_GPa": 0.8, "kinetic_energy_and_motion": "O 66%, Nb 31%"}, {"frequency_cm-1": 308, "symmetry": "A1u", "allowed_in": "neither Raman nor infrared", "gruneisen_parameter": 0.99, "slope_cm-1_per_GPa": 2.4, "kinetic_energy_and_motion": "O 72%, Nb 28%"}, {"frequency_cm-1": 308, "symmetry": "A1g", "allowed_in": "Raman", "gruneisen_parameter": 1.08, "slope_cm-1_per_GPa": 2.5, "kinetic_energy_and_motion": "O 65%, Nb 35%"}, {"frequency_cm-1": 316, "symmetry": "Eg", "allowed_in": "Raman", "gruneisen_parameter": 0.82, "slope_cm-1_per_GPa": 2.0, "kinetic_energy_and_motion": "O 57%, Nb 43%"}, {"frequency_cm-1": 319, "symmetry": "Eu", "allowed_in": "infrared", "gruneisen_parameter": 0.81, "slope_cm-1_per_GPa": 2.0, "kinetic_energy_and_motion": "Nb 53%, O 47%"}, {"frequency_cm-1": 334, "symmetry": "Eg", "allowed_in": "Raman", "gruneisen_parameter": 0.66, "slope_cm-1_per_GPa": 1.7, "kinetic_energy_and_motion": "O 64%, Nb 35%"}, {"frequency_cm-1": 345, "symmetry": "Eu", "allowed_in": "infrared", "gruneisen_parameter": 0.73, "slope_cm-1_per_GPa": 1.9, "kinetic_energy_and_motion": "O 77%, Nb 22%"}, {"frequency_cm-1": 362, "symmetry": "Eg", "allowed_in": "Raman", "gruneisen_parameter": 0.67, "slope_cm-1_per_GPa": 1.9, "kinetic_energy_and_motion": "O 93%"}, {"frequency_cm-1": 374, "symmetry": "Eu", "allowed_in": "infrared", "gruneisen_parameter": 0.79, "slope_cm-1_per_GPa": 2.3, "kinetic_energy_and_motion": "O 95%"}, {"frequency_cm-1": 394, "symmetry": "A2g", "allowed_in": "neither Raman nor infrared", "gruneisen_parameter": 0.2, "slope_cm-1_per_GPa": 0.6, "kinetic_energy_and_motion": "O 87%"}, {"frequency_cm-1": 402, "symmetry": "Eg", "allowed_in": "Raman", "gruneisen_parameter": 0.55, "slope_cm-1_per_GPa": 1.7, "kinetic_energy_and_motion": "O 94%"}, {"frequency_cm-1": 407, "symmetry": "Eu", "allowed_in": "infrared", "gruneisen_parameter": 0.63, "slope_cm-1_per_GPa": 2.0, "kinetic_energy_and_motion": "O 95%"}, {"frequency_cm-1": 410, "symmetry": "A2u", "allowed_in": "infrared", "gruneisen_parameter": 0.43, "slope_cm-1_per_GPa": 1.4, "kinetic_energy_and_motion": "O 90%"}, {"frequency_cm-1": 413, "symmetry": "A2g", "allowed_in": "neither Raman nor infrared", "gruneisen_parameter": 0.44, "slope_cm-1_per_GPa": 1.4, "kinetic_energy_and_motion": "O 99%"}, {"frequency_cm-1": 416, "symmetry": "A2u", "allowed_in": "infrared", "gruneisen_parameter": 0.36, "slope_cm-1_per_GPa": 1.2, "kinetic_energy_and_motion": "O 94%"}, {"frequency_cm-1": 420, "symmetry": "A1u", "allowed_in": "neither Raman nor infrared", "gruneisen_parameter": 0.53, "slope_cm-1_per_GPa": 1.7, "kinetic_energy_and_motion": "O 88%"}, {"frequency_cm-1": 422, "symmetry": "A1g", "allowed_in": "Raman", "gruneisen_parameter": 0.47, "slope_cm-1_per_GPa": 1.5, "kinetic_energy_and_motion": "O 92%"}, {"frequency_cm-1": 428, "symmetry": "A1u", "allowed_in": "neither Raman nor infrared", "gruneisen_parameter": 0.38, "slope_cm-1_per_GPa": 1.2, "kinetic_energy_and_motion": "O 85%"}, {"frequency_cm-1": 432, "symmetry": "A1g", "allowed_in": "Raman", "gruneisen_parameter": 0.58, "slope_cm-1_per_GPa": 1.9, "kinetic_energy_and_motion": "O 84%"}, {"frequency_cm-1": 434, "symmetry": "A2g", "allowed_in": "neither Raman nor infrared", "gruneisen_parameter": 0.62, "slope_cm-1_per_GPa": 2.1, "kinetic_energy_and_motion": "O 85%"}, {"frequency_cm-1": 434, "symmetry": "Eg", "allowed_in": "Raman", "gruneisen_parameter": 0.54, "slope_cm-1_per_GPa": 1.8, "kinetic_energy_and_motion": "O 99%"}, {"frequency_cm-1": 435, "symmetry": "Eu", "allowed_in": "infrared", "gruneisen_parameter": 0.55, "slope_cm-1_per_GPa": 1.9, "kinetic_energy_and_motion": "O 99%"}, {"frequency_cm-1": 532, "symmetry": "Eg", "allowed_in": "Raman", "gruneisen_parameter": 1.55, "slope_cm-1_per_GPa": 6.3, "kinetic_energy_and_motion": "O 100%; stretches Nb–O"}, {"frequency_cm-1": 532, "symmetry": "Eu", "allowed_in": "infrared", "gruneisen_parameter": 1.55, "slope_cm-1_per_GPa": 6.3, "kinetic_energy_and_motion": "O 100%; stretches Nb–O"}, {"frequency_cm-1": 566, "symmetry": "Eg", "allowed_in": "Raman", "gruneisen_parameter": 1.66, "slope_cm-1_per_GPa": 7.2, "kinetic_energy_and_motion": "O 96%; stretches Nb–O"}, {"frequency_cm-1": 567, "symmetry": "Eu", "allowed_in": "infrared", "gruneisen_parameter": 1.67, "slope_cm-1_per_GPa": 7.3, "kinetic_energy_and_motion": "O 96%; stretches Nb–O"}, {"frequency_cm-1": 568, "symmetry": "Eg", "allowed_in": "Raman", "gruneisen_parameter": 1.64, "slope_cm-1_per_GPa": 7.2, "kinetic_energy_and_motion": "O 95%; stretches Nb–O"}, {"frequency_cm-1": 569, "symmetry": "Eu", "allowed_in": "infrared", "gruneisen_parameter": 1.65, "slope_cm-1_per_GPa": 7.2, "kinetic_energy_and_motion": "O 95%; stretches Nb–O"}, {"frequency_cm-1": 595, "symmetry": "A2u", "allowed_in": "infrared", "gruneisen_parameter": 1.39, "slope_cm-1_per_GPa": 6.4, "kinetic_energy_and_motion": "O 91%; stretches Nb–O"}, {"frequency_cm-1": 672, "symmetry": "Eg", "allowed_in": "Raman", "gruneisen_parameter": 0.94, "slope_cm-1_per_GPa": 4.9, "kinetic_energy_and_motion": "O 84%, Nb 16%; stretches Nb–O"}, {"frequency_cm-1": 673, "symmetry": "Eg", "allowed_in": "Raman", "gruneisen_parameter": 0.94, "slope_cm-1_per_GPa": 4.9, "kinetic_energy_and_motion": "O 83%, Nb 16%; stretches Nb–O"}, {"frequency_cm-1": 681, "symmetry": "Eu", "allowed_in": "infrared", "gruneisen_parameter": 0.93, "slope_cm-1_per_GPa": 4.8, "kinetic_energy_and_motion": "O 83%, Nb 17%; stretches Nb–O"}, {"frequency_cm-1": 681, "symmetry": "Eu", "allowed_in": "infrared", "gruneisen_parameter": 0.93, "slope_cm-1_per_GPa": 4.9, "kinetic_energy_and_motion": "O 83%, Nb 17%; stretches Nb–O"}, {"frequency_cm-1": 750, "symmetry": "A2g", "allowed_in": "neither Raman nor infrared", "gruneisen_parameter": 1.1, "slope_cm-1_per_GPa": 6.3, "kinetic_energy_and_motion": "O 85%; stretches Nb–O"}, {"frequency_cm-1": 787, "symmetry": "A1g", "allowed_in": "Raman", "gruneisen_parameter": 0.9, "slope_cm-1_per_GPa": 5.5, "kinetic_energy_and_motion": "O 91%; stretches Nb–O"}, {"frequency_cm-1": 790, "symmetry": "A1u", "allowed_in": "neither Raman nor infrared", "gruneisen_parameter": 0.94, "slope_cm-1_per_GPa": 5.7, "kinetic_energy_and_motion": "O 91%; stretches Nb–O"}, {"frequency_cm-1": 818, "symmetry": "A2u", "allowed_in": "infrared", "gruneisen_parameter": 0.94, "slope_cm-1_per_GPa": 5.9, "kinetic_energy_and_motion": "O 95%; stretches Nb–O"}, {"frequency_cm-1": 819, "symmetry": "A2g", "allowed_in": "neither Raman nor infrared", "gruneisen_parameter": 0.86, "slope_cm-1_per_GPa": 5.4, "kinetic_energy_and_motion": "O 95%; stretches Nb–O"}, {"frequency_cm-1": 844, "symmetry": "A1g", "allowed_in": "Raman", "gruneisen_parameter": 0.7, "slope_cm-1_per_GPa": 4.6, "kinetic_energy_and_motion": "O 96%; stretches Nb–O"}, {"frequency_cm-1": 847, "symmetry": "A1u", "allowed_in": "neither Raman nor infrared", "gruneisen_parameter": 0.7, "slope_cm-1_per_GPa": 4.6, "kinetic_energy_and_motion": "O 96%; stretches Nb–O"}, {"frequency_cm-1": 849, "symmetry": "A2u", "allowed_in": "infrared", "gruneisen_parameter": 0.82, "slope_cm-1_per_GPa": 5.3, "kinetic_energy_and_motion": "O 98%; stretches Nb–O"}, {"frequency_cm-1": 849, "symmetry": "A2g", "allowed_in": "neither Raman nor infrared", "gruneisen_parameter": 0.8, "slope_cm-1_per_GPa": 5.2, "kinetic_energy_and_motion": "O 99%; stretches Nb–O"}], "bulk_modulus_GPa": 130, "percent_change_of_axes_for_1_percent_of_volume": {"a": 0.25, "c": 0.49}}, "ground_state": {"method": "r²SCAN", "program": "dft", "energy_above_hull_meV_per_atom": 0, "magnetic_order": "none"}, "notes_on_the_results": {"notes": ["A separate calculation of its harmonic spectrum, by frozen waves, found no imaginary mode at its own wavevectors."]}, "run_times": {"this_property": ["r²SCAN relaxation in a fixed cell, 5 runs (48 atoms, 98 k-points): from 33 s (3 steps) to 64 s (6 steps) on 16 vCPUs (AMD EPYC), summing to 4.2 min.", "r²SCAN DFPT Γ-point phonons with their ground state, 3 runs (48 atoms, 16 k-points): 2.4 to 2.5 min each on 16 vCPUs (AMD EPYC), summing to 7.4 min.", "Together these used 3.1 vCPU-hours."]}}